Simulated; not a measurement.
{"formula": "Sr2ScMoO6", "space_group": "P2_1/c", "property": "lattice thermal conductivity", "of": {"temperature_K": 300}, "method": {"name": "the phonons' Boltzmann equation with three-phonon, four-phonon and isotope scattering but none by spins, and wave-like tunnelling between branches, on forces from r²SCAN+U", "program": "The DFT code, phono3py 4.13 and FourPhonon 1.3, with our own scripts for the force constants", "known_error": "Our test against measurement left out runs that failed such a check."}, "notes": ["The crystal is taken as perfectly ordered, and any mixing of its elements on one kind of site, as in a solid solution, would usually lower the conductivity, and greatly if their masses differ widely.", "The forces are those of the ferromagnetic state that was calculated, at 0 K. Heat that the spins carry is left out, and so is their scattering of phonons. That scattering would lower the lattice's part, above all where the spins are disordered. In our test at 300 K, MnF₂, MnO and MnTe, and NiO and Fe₂O₃ with a U, came out at 0.7 to 1.4 times their measured conductivities, but Cr₂O₃ at 3.4 times.", "Wavevectors q are in the reciprocal axes of the conventional cell.", "The remaining notes are on the crystal's structure and ground state.", "The gap in r²SCAN+U may be too narrow, but a U on Mo or W can also open a gap in a crystal that is really a metal.", "r²SCAN+U can choose the wrong magnetic order, or give one to a crystal that really has none.", "A U can give moments to a compound with one d electron that really has none, as it does the metal SrVO₃, and VO₂, whose ions really pair."], "caution": "Some of these results are doubtful; see the notes after them.", "structure": {"cell": {"a": 5.652, "b": 5.655, "c": 9.889, "beta": 125.17}, "sites": [["Sr", "4e", 0.2508, 0.0213, 0.7517], ["Sc", "2a", 0, 0, 0], ["Mo", "2d", 0.5, 0, 0.5], ["O", "4e", 0.2085, 0.2055, 0.4759], ["O", "4e", 0.2591, 0.7212, 0.4725], ["O", "4e", 0.3063, 0.008, 0.255]], "relaxed_in": "r²SCAN+U (U = 2.7 eV on Mo)", "starting_structure": "a calculated one from the Alexandria database"}, "values": {"conductivity_W_per_m_K": null}, "ground_state": {"method": "r²SCAN+U", "program": "dft", "energy_above_hull_meV_per_atom": 0, "magnetic_order": "ferromagnetic"}, "notes_on_the_results": {"notes": ["Those differ slightly, which adds to the error of any difference between the runs, and can by itself fail a check.", "The conductivity isn't settled, since the fitted force constants miss the cubic forces by 31.9%, where the limit is 25%. That is a failure of the fit, which in a magnet or a metal can come of the electrons changing their state as the atoms move.", "The solution itself came to 3.45 W/(m K), as a mean over directions. That and the figures below may be far off, and count as no values. The force constants were fitted to the forces in 70 randomly displaced supercells, with Born charges found by perturbation theory with PBEsol+U, on the crystal as relaxed in that, with a U of 4.38 eV on Mo.", "By direction, the solution came to 3.37 W/(m K) along a, 3.48 along b and 3.57 along c, and its principal values are 3.30, 3.48 and 3.57. The lowest lies 3° from the normal to b and c.", "The heat capacity is 2.60 MJ/(m³ K). In displacements as large as classical thermal motion's, the cubic forces are 16% of the harmonic ones. The strongest bonds set that figure, which says little of a loosely held atom. Over all the modes, most of which carry little heat, the phonons' widths are on average 2.9% of their frequencies. Four-phonon collisions make 8% of the scattering of those that carry the heat.", "Half of the heat is carried by phonons below 69 cm⁻¹, and nine tenths below 312, in a spectrum that reaches 807. Half is carried by free paths of over 20 nm, in modes that hold 0.58% of the heat capacity. Half is carried by phonons that are faster than 3.2 km/s, and half by those that live longer than 5.7 ps. These medians follow whichever modes still carry the heat, so more scattering can raise them.", "By frequency, in steps of 50 cm⁻¹ from zero, the shares of the heat are 25, 42, 6, 10, 3, 3, 4 and 4%, with 4% above 400. By branch, counted from the lowest at each wavevector, the first 6 carry 20, 21, 23, 1, 2 and 1%, and the other 54 together 31%.", "These are the 8 modes with the largest shares of the heat on this mesh of 405 wavevectors, each with its number of equivalent wavevectors, its frequency, speed and lifetime, and their joint share: branch 3 at q = (1/9, 0, −1/45), ×2, 52 cm⁻¹, 6.7 km/s, 24 ps, 5.4%; branch 3 at q = (1/9, 0, −2/9), ×2, 57 cm⁻¹, 6.9 km/s, 19 ps, 4.8%; branch 3 at q = (0, 1/9, 0), ×2, 45 cm⁻¹, 6.5 km/s, 16 ps, 3.0%; branch 3 at q = (0, 1/9, 1/5), ×4, 70 cm⁻¹, 6.0 km/s, 7.9 ps, 2.5%; branch 2 at q = (0, 0, 1/5), ×2, 34 cm⁻¹, 4.0 km/s, 28 ps, 2.5%; branch 1 at q = (0, 1/9, 0), ×2, 25 cm⁻¹, 3.7 km/s, 33 ps, 2.1%; branch 3 at q = (0, 0, 1/5), ×2, 57 cm⁻¹, 6.3 km/s, 8.5 ps, 1.8%; branch 3 at q = (1/9, 1/9, −1/45), ×4, 69 cm⁻¹, 6.0 km/s, 5.7 ps, 1.8%. The modes nearest Γ also stand for the longer waves that the mesh misses, so their shares, and those of the lowest frequencies, depend on the mesh.", "It would be 7% higher without four-phonon scattering, the same with one isotope of each element, and 1% lower by relaxation times, which treat every collision as resisting the flow. Tunnelling between modes gives 18% of it, or 0.62 W/(m K), which is left out of the shares of the heat above. Our own correction for the longest sound waves, which phono3py's mesh samples poorly, gives 14% of the conductivity. In grains of 100 nm, whose walls scatter every phonon, it is 2.72 W/(m K), or 79% as much. That includes 0.62 W/(m K) of tunnelling, which was calculated again with the walls' scattering added to the modes' widths. Of the heat in those grains, tunnelling aside, half is carried below 82 cm⁻¹ and nine tenths below 346, and the lowest three branches carry 53%. With tunnelling, the conductivity within such a grain is 2.63 W/(m K) along a, 2.84 along b and 2.77 along c. Tunnelling isn't calculated again for the mean values without four-phonon scattering and with one isotope of each element, but is held at 0.62 W/(m K).", "By the fitted force constants, the lowest optical mode at Γ is 92 cm⁻¹, with 88% of its kinetic energy on Sr and 12% on O; and the lowest mode of the waves that double the cell, at q = (0, 0, 1/2), is 70 cm⁻¹, moving the atoms mostly along b, with 65% of its kinetic energy on Sr, 15% on Mo and 13% on O. A mode can be low because its atoms are heavy, so these shares needn't show which atom is held most loosely.", "A separate calculation of its harmonic spectrum, by frozen waves, found no imaginary mode at its own wavevectors."]}, "run_times": {"this_property": ["Drawing of randomly displaced supercells: 2 s on 4 vCPUs (AMD EPYC).", "r²SCAN+U single point, 73 runs (spin-polarised): from 29 s (60 atoms, 2×2×2 k-mesh) to 6.6 min (100 atoms, 2×2×2 k-mesh) on 16 vCPUs (AMD EPYC), summing to 1.7 h.", "r²SCAN+U single point, with its SCF unconverged (80 atoms, 2×2×2 k-mesh, spin-polarised): 11 min on 16 vCPUs (AMD EPYC).", "r²SCAN+U single point (80 atoms, 2×2×2 k-mesh, spin-polarised): 15 min on 32 vCPUs (AMD EPYC).", "PBEsol+U single point, 4 runs (20 atoms, spin-polarised): from 12 s to 15 s (both of those: 36 k-points) on 4 vCPUs (AMD EPYC), summing to 52 s.", "PBEsol+U single point, 2 runs (20 atoms, spin-polarised): 14 s (150 k-points) and 19 s (192 k-points) on 16 vCPUs (AMD EPYC).", "PBEsol+U search for the lowest filling of the orbitals, 2 runs (20 atoms, 12 k-points, spin-polarised, light settings): 14 s to 2.4 min each on 4 vCPUs (AMD EPYC).", "PBEsol+U relaxation (20 atoms, 72 k-points, spin-polarised, 8 steps): 25 s on 16 vCPUs (AMD EPYC).", "PBEsol+U single point with band energies, 3 runs (20 atoms, 150 k-points, spin-polarised): from 15 s (bands at 10 k-points) to 30 s (bands at 166 k-points) on 16 vCPUs (AMD EPYC), summing to 65 s.", "PBEsol+U DFPT permittivity and Born charges with their ground state (20 atoms, 150 k-points, further k-points of its own for the field's response, spin-polarised): 2.8 min on 16 vCPUs (AMD EPYC).", "phono3py and FourPhonon, phonon Boltzmann transport with three-phonon scattering and randomly sampled four-phonon processes, after a fit of force constants to given forces (20 atoms, 405 three-phonon q-points): 6.5 min on 16 vCPUs (Intel Xeon).", "Together these used 42 vCPU-hours."]}}